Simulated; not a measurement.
{"formula": "Sc3CoSi3", "space_group": "C2/m", "property": "magnetic moments under pressure", "method": {"name": "r²SCAN, from cells of slightly less and more volume with the shape and atoms relaxed, at 0 K", "program": "dft", "known_error": "In our tests of r²SCAN on three strongly magnetic metals, the net moment's fall with pressure was within 12% of the measured one in two of them, but three times too small in YFe₂, and in 29 crystals whose d ln m/d ln V was 1 or more, another meta-GGA found no magnetic order in half, and typically differed by a factor of two in the rest."}, "notes": ["The remaining notes are on the crystal's structure and ground state.", "r²SCAN can give a metal moments that are too large, or that the real one lacks, and can choose the wrong order."], "caution": "The crystal's structure or ground state is in some doubt; see the notes after the results.", "structure": {"cell": {"a": 9.833, "b": 3.969, "c": 12.745, "beta": 110.63}, "sites": [["Sc", "4i", 0.025, 0, 0.3799], ["Sc", "4i", 0.0991, 0, 0.9194], ["Sc", "4i", 0.2443, 0, 0.2271], ["Co", "4i", 0.2535, 0, 0.5862], ["Si", "4i", 0.3644, 0, 0.4541], ["Si", "4i", 0.3812, 0, 0.9241], ["Si", "4i", 0.4533, 0, 0.7592]], "relaxed_in": "r²SCAN", "starting_structure": "a calculated one from the Open Quantum Materials Database"}, "values": {"log_moment_slope_with_log_volume": 3.79, "hydrostatic_bulk_modulus_GPa": 117}, "ground_state": {"method": "r²SCAN", "program": "dft", "energy_above_hull_meV_per_atom": 0, "magnetic_order": "antiferromagnetic", "kind_of_order_is_decided_in_this_method": false}, "notes_on_the_results": {"notes": ["With 2% less and more volume (steps of 0.02 in ln V), and the shape and atoms relaxed, in the same magnetic order, the pressure changes by +2.43 and −2.24 GPa, which is a bulk modulus of 117 GPa. Each 1% of volume changes a by 0.33%, b by 0.33% and c by 0.34%, and the angles too.", "The integral of the spin density's size, which is 0.15 μB per atom, changes by −7.81% when squeezed and by +7.36% when stretched, so d ln m/d ln V is 3.79.", "The remaining notes are on the crystal's structure and ground state.", "Learned potentials relaxed some other structures of this formula and put them higher, and DFT didn't calculate them, so one may still be lower.", "The magnetic order is undecided, since the lowest states are too close to rank with confidence."]}, "run_times": {"this_property": ["r²SCAN relaxation in a fixed cell, 7 runs (28 atoms, 240 k-points, spin-polarised): from 80 s (1 step) to 4.3 min (4 steps) on 16 vCPUs (AMD EPYC), summing to 21 min."]}}